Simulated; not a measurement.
{"formula": "KTa(PO4)2", "space_group": "P-3", "property": "effective masses", "method": {"name": "r²SCAN without spin–orbit coupling or phonons, as the bare bands' conductivity masses, averaged over each edge's carriers at 300 K", "program": "The DFT code and BoltzTraP2 26.3.1", "known_error": "We have no test on bands as narrow as its holes', whose masses depend strongly on the functional, and whose real carriers often hop as small polarons, while in our tests the electrons' masses of 12 semiconductors were 8% off HSE06's."}, "notes": ["A carrier's mass is the harmonic mean over directions.", "The distance to the next band is the least at one k-point, among the states within 0.1 eV of the edge.", "Spin–orbit coupling on its heavy atoms can change the masses markedly.", "Values are capped at 50 mₑ. A heavier mass is only rough, and the interpolation's noise can make it far too light.", "The remaining notes are on the crystal's structure and ground state.", "In a wide-gap oxide of Ti, V, Nb, Ta, Mo or W, the gap in r²SCAN is typically 0 to 15% below the measured edge of absorption, by our tests."], "caution": "Some of these results are doubtful; see the notes after them.", "values": {"electron_mass_mₑ": 2.8, "electron_masses_by_direction_mₑ": {"in the ab plane": 1.9, "along c": "over 50"}, "electron_density_of_states_mass_mₑ": 11, "effective_density_of_conduction_states_at_300_K_per_cm3": 9.7e+20, "conduction_bottom_at": "L", "distance_to_the_next_conduction_band_eV": 0.06, "hole_mass_mₑ": 5.6, "hole_masses_by_direction_mₑ": {"in the ab plane": 7.6, "along c": 3.6}, "hole_density_of_states_mass_mₑ": 12, "effective_density_of_valence_states_at_300_K_per_cm3": 1e+21, "valence_top_at": "A", "distance_to_the_next_valence_band_eV": 0.0}, "structure": {"cell": {"a": 5.023, "c": 8.233}, "sites": [["K", "1a", 0, 0, 0], ["Ta", "1b", 0, 0, 0.5], ["P", "2d", "1/3", "2/3", 0.2857], ["O", "2d", "1/3", "2/3", 0.1065], ["O", "6g", 0.0926, 0.3517, 0.36]], "relaxed_in": "r²SCAN", "starting_structure": "a calculated one from the Open Quantum Materials Database"}, "ground_state": {"method": "r²SCAN", "program": "dft", "energy_above_hull_meV_per_atom": 0, "magnetic_order": "none"}, "notes_on_the_results": {"notes": ["Electrons, whose edge lies at L: 1.87 mₑ in the ab plane and 440 along c, with a harmonic mean of 2.80. Their density-of-states mass, with all bands and valleys, is 11.5 mₑ. At the edge's own wavevector, the next band lies 0.50 eV higher. Among the states within 0.1 eV of the edge, that vertical distance falls to about 0.06 eV.", "Two bands meet at the valence top, to within 5 meV.", "With spin–orbit coupling the conduction bottom is at Γ, so the electrons' masses may differ from these."]}, "run_times": {"this_property": ["r²SCAN single point with band energies, 2 runs (12 atoms, 75 k-points): 4 s (bands at 1 k-point) and 8 s (bands at 56 k-points) on 4 vCPUs (AMD EPYC).", "r²SCAN single point with band energies, 4 runs (12 atoms, 75 k-points): from 6 s (bands at 302 k-points) to 7 s (bands at 320 k-points) on 16 vCPUs (AMD EPYC), summing to 26 s.", "BoltzTraP2, band interpolation and Boltzmann transport (12 atoms, 7 bands, 588 irreducible k-points): 9 s on 4 vCPUs (AMD EPYC).", "Together these used 8.3 vCPU-minutes."]}}